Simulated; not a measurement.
{"formula": "Na3NpBr6", "space_group": "P2_1/c", "property": "electric field gradients and quadrupole couplings", "method": {"name": "r²SCAN+U (U = 1 eV on Np)", "program": "dft", "known_error": "In our tests on 74 crystals, none a known magnet or with a U, 83 quadrupole couplings lay typically 10% from the measured ones, but small ones can be far off, and in four salts with nearly degenerate d orbitals Fe's Mössbauer splittings were mostly 1.6 to 3 times too large."}, "notes": ["The gradients are for atoms at rest. Vzz is the tensor's principal value of largest size. A coupling is the size of eQVzz/h, for the isotope's tabulated quadrupole moment Q (Stone, IAEA, INDC(NDS)-0833, 2021). A site's number counts its element's sites in the structure's order.", "Spin–orbit coupling is left out, which can move the gradients at and beside Np. In our tests it moved some heavy elements' by next to nothing, and Bi's in Bi₂Se₃ by over half.", "The gradients are those of the magnetic state, whose order, uneven filling of the orbitals or slight distortion can give a site a gradient or an asymmetry that the structure's symmetry forbids. Where it makes a site's atoms differ, the largest is given. An NQR line leaves out the hyperfine field of that order, which would split it.", "The remaining notes are on the crystal's structure and ground state.", "The ground state's moments on neptunium are the spins alone, without the orbital moments that spin–orbit coupling brings. The real moments on neptunium, and their order, may be quite different, or they may vanish.", "With spin–orbit coupling a gap in r²SCAN+U is usually too narrow, so it needn't be nearer the real one than the gap without.", "r²SCAN+U can choose the wrong magnetic order, or give one to a crystal that really has none."], "caution": "The crystal's structure or ground state is in some doubt; see the notes after the results.", "structure": {"cell": {"a": 7.229, "b": 7.767, "c": 12.974, "beta": 122.01}, "sites": [["Na", "2a", 0, 0, 0], ["Na", "4e", 0.2024, 0.0894, 0.7383], ["Np", "2d", 0.5, 0, 0.5], ["Br", "4e", 0.101, 0.1813, 0.428], ["Br", "4e", 0.2441, 0.6854, 0.4163], ["Br", "4e", 0.4043, 0.0667, 0.2547]], "relaxed_in": "r²SCAN+U (U = 1 eV on Np)", "starting_structure": "a calculated one from the Alexandria database"}, "values": {"sites": {"Na1": {"Vzz_1e21_V_per_m2": 0.48, "asymmetry": 0.1, "isotope": "23Na", "quadrupole_coupling_size_MHz": 1.2, "highest_NQR_line_MHz": 0.599}, "Na2": {"Vzz_1e21_V_per_m2": -0.53, "asymmetry": 0.68, "isotope": "23Na", "quadrupole_coupling_size_MHz": 1.32, "highest_NQR_line_MHz": 0.709}, "Np": {"Vzz_1e21_V_per_m2": null}, "Br1": {"Vzz_1e21_V_per_m2": 5.86, "asymmetry": 0.4, "Vzz_axis": "at 31° to its shortest bond (to Na)", "isotope": "79Br", "quadrupole_coupling_size_MHz": 43.7, "highest_NQR_line_MHz": 22.4}, "Br2": {"Vzz_1e21_V_per_m2": 7.5, "asymmetry": 0.44, "Vzz_axis": "towards a neighbouring Np", "isotope": "79Br", "quadrupole_coupling_size_MHz": 56.0, "highest_NQR_line_MHz": 28.9}, "Br3": {"Vzz_1e21_V_per_m2": -7.18, "asymmetry": 0.74, "Vzz_axis": "at 83° to its shortest bond (to Np)", "isotope": "79Br", "quadrupole_coupling_size_MHz": 53.6, "highest_NQR_line_MHz": 29.1}}}, "ground_state": {"method": "r²SCAN+U", "program": "dft", "energy_above_hull_meV_per_atom": 33, "magnetic_order": "ferromagnetic", "kind_of_order_is_decided_in_this_method": false}, "notes_on_the_results": {"notes": ["In 10²¹ V/m², Vzz comes out as −9.79 (asymmetry 0.50) at Np. That isn't given as a value, since the f shell may be partly filled, and this calculation can't be relied on for which of its orbitals are filled.", "By Löwdin's projections, Br1's p orbital along the axis of Vzz holds 1.79 electrons, and the two across it 1.88 each on average; Br2's p orbital along the axis of Vzz holds 1.79 electrons, and the two across it 1.89 each on average; Br3's p orbital along the axis of Vzz holds 1.90 electrons, and the two across it 1.83 each on average. These counts move charge from anions to cations, so they compare only between sites with like neighbours, and to about 0.03 electron. In our tests an imbalance of under 0.2 electron followed the gradient poorly.", "The remaining notes are on the crystal's structure and ground state.", "The magnetic order is undecided, since the lowest states are too close to rank with confidence. The spins lie 7.2 Å or more apart and hardly couple, so they would be paramagnetic at all but the lowest temperatures.", "The electrons with a U may settle in several states, and this is the lowest that a search found in this cell."]}, "run_times": {"this_property": ["r²SCAN+U single point with electric field gradients (20 atoms, 72 k-points, spin-polarised): 59 s on 16 vCPUs (Intel Xeon).", "r²SCAN+U single point (20 atoms, 72 k-points, spin-polarised): 94 s on 16 vCPUs (Intel Xeon).", "Together these used 41 vCPU-minutes."]}}